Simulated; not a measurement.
{"formula": "Zr2PdSi2", "space_group": "C2/m", "property": "plasma frequency and Fermi velocity", "method": {"name": "r²SCAN", "program": "The DFT code and BoltzTraP2 26.3.1", "known_error": "In our tests on 28 metals, its plasma frequencies missed the measured ones by 13% in the median and were mostly too high, most of all in the magnets Fe and FeSn, at 1.7 and 2.6 times the measured."}, "notes": ["BoltzTraP2 interpolated the bands from 907 irreducible k-points. The sums over the Fermi surface are at 300 K, without spin–orbit coupling. The plasma frequency is Drude's, unscreened. All electrons are taken to have one mean free path λ, which isn't calculated. Correlations that make electrons heavier are left out."], "structure": {"cell": {"a": 10.291, "b": 3.942, "c": 9.557, "beta": 118.23}, "sites": [["Zr", "4i", 0.0102, 0, 0.1831], ["Zr", "4i", 0.1904, 0, 0.601], ["Pd", "4i", 0.2806, 0, 0.1349], ["Si", "4i", 0.3699, 0, 0.932], ["Si", "4i", 0.478, 0, 0.6132]], "relaxed_in": "r²SCAN", "starting_structure": "a calculated one from the Alexandria database"}, "values": {"plasma_frequency_eV": 2.78, "rms_fermi_velocity_1e5_m_per_s": 3.49, "resistivity_times_mean_free_path_1e-16_ohm_m2": 23.7, "lowest_plasma_frequency_eV": 2.46, "highest_plasma_frequency_eV": 3.0, "resistivity_times_mean_free_path_along_best_axis_1e-16_ohm_m2": 21.0, "resistivity_times_mean_free_path_along_worst_axis_1e-16_ohm_m2": 29.5}, "ground_state": {"method": "r²SCAN", "program": "dft", "energy_above_hull_meV_per_atom": 34, "magnetic_order": "none"}, "notes_on_the_results": {"notes": ["The plasma frequency is 3.00 eV at 8° from [10−1], 2.87 along b and 2.46 at 13° from [101], with a root mean square of 2.78. On their own k-mesh, these sums have 0.42 states per eV and atom at the Fermi level.", "The resistivity times λ is 21.0 × 10⁻¹⁶ Ω m² along b, 22.2 at 3° from [10−1] and 29.5 at 2° from [101], with a harmonic mean of 23.7."]}, "run_times": {"this_property": ["r²SCAN single point with band energies, 5 runs (10 atoms, 288 k-points): from 10 s (bands at 134 k-points) to 27 s (bands at 907 k-points) on 16 vCPUs (AMD EPYC), summing to 79 s.", "BoltzTraP2, band interpolation and Boltzmann transport, 3 runs (10 atoms, 5 bands): from 3 s (134 irreducible k-points) to 7 s (907 irreducible k-points) on 4 vCPUs (AMD EPYC), summing to 14 s.", "Together these used 22 vCPU-minutes."]}}